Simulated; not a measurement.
{"material": "amorphous SiO₂/largely crystalline HfO₂ with an oxide layer of 75% P and 25% Nb", "family": "dipole layers between amorphous silica and largely crystalline hafnia", "design": {"dopant": "Nb", "codopant": "P", "share": 75}, "added_cations_1e14_per_cm2": {"Nb": 1.81, "P": 5.44}, "method": "Learned potentials made this structure. NEP89 quenched the two films, and PET-MAD relaxed them, and then, with every mass set to 25 u, melted the middle of the stack at 5000 K, held it at 3200 K for 4.5 ps, cooled it to 1400 K in 9 ps and then to 100 K, and relaxed it. r²SCAN at 500 eV (PAW, Γ point, dipole correction) then relaxed it for up to 12 steps, towards 0.12 eV/Å. Atoms tagged 0 stayed where the potentials put them, and those tagged 2 moved as one body. The undoped stacks' and crystalline oxides' values were calculated beforehand in the DFT code, with the same PAW files. A threshold shift is the vacuum step of a blank, which is the same stack with a layer of HfO₂, less this stack's. Each film's order is measured by the strongest Bragg peak of its outermost 12 cations, which is 1 in a perfect crystal. With only that many atoms, even a glass has a sizeable peak by chance. They are mostly atoms that are held during the melt, so either film can be less ordered nearer the layer. A cell counts only if a chain of bonds to oxygen joins the silica to the hafnia. By our own rule, a bond is within 1.25 times the sum of two covalent radii, or 3.1 Å for Ag, Cd, Hg, Tl, Pb, Bi and Po. This test wasn't applied to the blank's cells, or to those of the check against measurements. In trials with P alone, no chain of bonds joined the silica to the hafnia in 3 of 16 cells. The shift of such a cell is that of two separate faces with the oxide between them, and not of a bonded gate stack.", "check_against_measurements": "This method missed its check: for six elements, differences between mean shifts were 0.32 V off, where 0.25 was allowed and predicting no change gives 0.44. That supports a large change's direction, and not its size. The other quantities are unchecked. No measured shift was compared for Nb. No measured shift was compared for P.", "limits": "There is no silicon channel, gate metal or fixed charge, and the layer was put at the interface by hand. The potentials have no explicit long-range electrostatics. PET-MAD's energies favour large dipoles more than r²SCAN's do, so it probably exaggerates differences between layers. The slab's free faces can set its gap. The melt's height is fixed by an assumed volume for each oxide, which the added thickness mostly repeats.", "zero_of_the_shifts": "The blank only adds HfO₂ to HfO₂, which should shift nothing, yet its vacuum step lies 0.26 ± 0.05 V from that of the stack with no layer, for an unknown cause. So the zero of these shifts is unsure by about that much, and those from the blank were mostly more negative than the measured ones.", "threshold_shift_of_all_cells_V": {"mean": -0.595, "standard_error": 0.086, "cells": 114, "mean_from_the_stack_with_no_layer": -0.318}, "r2SCAN": {"vacuum_step_hafnia_less_silica_eV": -1.687, "slab_gap_eV": 3.437, "highest_filled_state_shares": {"O": 0.93, "Si": 0.0, "Hf": 0.01, "Nb": 0.01, "P": 0.05}, "lowest_empty_state_shares": {"O": 0.3, "Si": 0.0, "Hf": 0.05, "Nb": 0.63, "P": 0.01}, "threshold_shift_V": 0.92, "largest_force_left_eV_per_angstrom": 0.11, "dopants": {"Nb": {"effective_coordination_number": 3.68, "oxygen_bond_angstrom": 1.883, "share_of_its_oxygens_on_Si": 0.12, "share_of_its_oxygens_on_Hf": 0.25}, "P": {"effective_coordination_number": 3.9, "oxygen_bond_angstrom": 1.537, "share_of_its_oxygens_on_Si": 0.05, "share_of_its_oxygens_on_Hf": 0.64}}, "strongest_Bragg_peak_of_the_outermost": {"Hf": 1.0, "Si": 0.51}, "fewest_bonds_to_cut_to_part_the_films": 2, "Si_O_Si_bridges": 47, "oxygens_on_one_Si": 2, "O_O_bonds": 0}, "structure_from_the_learned_potentials": {"cell_angstrom": [10.5, 10.5, 30.0], "elements": "O Si Si O O Si Si O O Si O O O O O O Si Si O O O O O Si O O O O O Si O O Si Si Si O O O O O Si O Si O O Si O Si O O O O O O Si Si Si O Si O Si O O O O O Si Si Si O O O O O Hf O O O O O Hf O Hf O Hf O O O O Hf O O O O O Hf O Hf Hf O Hf O O Hf Hf O O O O Hf O O Hf O O Hf Hf O Hf Hf O Hf Hf O O O Hf O O O O Hf O Hf O O Hf Hf O O O O O O O O Nb P O O O O O O Nb O P O O P O O O P P O O O O O P O", "tags": "1000100101101101111100110000111110100111001011001001100111001011001001112222122121212212112222211222212112121122122112121111112121122112221111111111111111111111111111111111", "positions_angstrom": [[0.681, 4.107, 10.042], [0.858, 0.258, 6.396], [0.683, 7.931, 6.048], [0.767, 7.976, 7.678], [9.004, 9.084, 14.253], [5.648, 7.048, 6.303], [1.409, 3.101, 6.461], [4.252, 6.134, 12.201], [6.904, 7.275, 5.25], [2.909, 1.612, 11.825], [0.18, 9.433, 11.912], [8.52, 2.298, 7.924], [4.4, 2.169, 11.548], [5.65, 0.036, 11.691], [2.857, 6.079, 7.768], [2.635, 0.032, 12.099], [2.639, 6.365, 12.009], [5.902, 1.611, 11.48], [8.909, 7.565, 11.052], [1.939, 9.006, 10.008], [10.346, 3.455, 6.203], [1.143, 9.414, 5.514], [2.428, 2.536, 13.075], [9.42, 9.086, 10.949], [4.306, 6.373, 5.647], [8.108, 4.556, 6.702], [7.948, 8.412, 7.335], [8.141, 2.042, 5.45], [8.066, 9.893, 11.284], [7.712, 2.642, 9.299], [9.26, 5.133, 11.422], [2.284, 6.313, 10.419], [5.42, 6.589, 11.161], [8.178, 8.204, 5.714], [6.538, 9.443, 10.943], [1.36, 10.481, 7.919], [1.685, 6.778, 5.52], [2.096, 1.959, 10.461], [6.377, 9.396, 9.33], [3.342, 9.931, 15.613], [8.206, 0.493, 6.004], [6.148, 6.028, 7.451], [9.956, 3.761, 11.025], [6.993, 0.261, 7.099], [1.849, 5.175, 12.8], [1.776, 9.227, 11.63], [1.627, 2.932, 8.048], [8.802, 3.104, 6.527], [9.931, 9.398, 9.439], [5.395, 8.51, 7.032], [6.852, 3.969, 8.953], [8.888, 2.757, 10.393], [4.753, 6.433, 9.678], [9.749, 0.4, 6.518], [2.838, 5.842, 6.174], [1.971, 3.275, 9.546], [8.301, 6.147, 10.654], [6.812, 5.774, 11.203], [6.639, 9.308, 7.767], [1.596, 1.596, 5.828], [1.311, 3.693, 13.206], [2.412, 4.269, 5.888], [5.908, 8.081, 11.5], [6.602, 1.713, 10.012], [9.667, 7.594, 5.525], [8.064, 9.692, 5.009], [3.322, 5.772, 9.29], [0.899, 9.18, 8.769], [7.376, 5.182, 8.019], [8.342, 6.022, 9.023], [0.049, 3.143, 12.373], [3.328, 4.161, 9.535], [4.584, 6.575, 23.179], [4.254, 8.325, 24.99], [3.105, 10.075, 24.564], [7.062, 4.825, 24.944], [8.479, 8.242, 21.183], [9.507, 8.328, 24.987], [7.105, 10.079, 22.985], [0.582, 1.22, 15.394], [0.441, 1.325, 23.458], [3.242, 3.697, 19.466], [5.698, 4.824, 23.466], [0.676, 8.35, 21.444], [3.108, 3.075, 24.562], [1.81, 4.831, 24.94], [3.022, 1.113, 20.316], [7.111, 6.569, 22.983], [8.468, 4.817, 20.859], [4.782, 1.247, 19.38], [4.581, 3.075, 23.171], [4.58, 10.078, 23.18], [9.832, 6.579, 23.175], [1.809, 1.325, 24.93], [9.506, 4.831, 24.991], [1.638, 10.13, 20.872], [3.654, 6.257, 20.495], [8.361, 6.576, 24.567], [5.696, 1.328, 23.469], [9.504, 1.321, 24.986], [8.359, 3.076, 24.573], [5.916, 8.482, 21.247], [1.856, 3.079, 22.978], [1.786, 3.024, 20.701], [4.851, 4.869, 19.579], [7.111, 3.076, 22.986], [5.727, 2.992, 19.766], [9.832, 3.079, 23.182], [0.685, 1.338, 21.42], [5.152, 10.1, 16.571], [9.825, 10.076, 23.169], [7.065, 8.325, 24.936], [9.359, 2.336, 18.526], [1.856, 10.072, 22.977], [1.86, 6.575, 22.978], [7.353, 3.19, 20.902], [7.494, 6.552, 20.948], [4.25, 1.33, 24.99], [4.098, 3.362, 16.421], [3.108, 6.574, 24.565], [1.048, 4.901, 21.235], [4.676, 8.002, 19.699], [1.726, 6.768, 20.775], [0.732, 3.735, 14.717], [0.475, 2.894, 19.311], [5.028, 7.968, 16.208], [0.446, 4.83, 23.463], [6.173, 6.552, 19.413], [1.812, 8.327, 24.934], [9.984, 8.721, 17.124], [4.82, 9.712, 18.621], [8.359, 10.075, 24.566], [7.062, 1.33, 24.945], [7.569, 9.996, 20.973], [5.613, 4.271, 17.596], [4.252, 4.821, 24.985], [0.445, 8.329, 23.459], [5.694, 8.327, 23.466], [0.827, 7.386, 18.894], [5.965, 0.904, 21.149], [5.916, 4.859, 21.372], [8.439, 1.538, 20.288], [4.367, 1.533, 17.342], [2.627, 7.489, 15.827], [5.051, 2.969, 14.849], [7.809, 9.429, 19.034], [9.602, 10.11, 15.443], [2.19, 9.004, 15.886], [2.263, 7.891, 12.436], [6.644, 0.905, 18.035], [2.136, 2.901, 16.481], [7.905, 3.719, 18.453], [1.888, 9.194, 17.434], [6.8, 2.25, 12.681], [6.798, 2.005, 14.578], [10.123, 3.051, 16.784], [7.171, 4.326, 17.164], [5.846, 0.498, 14.925], [7.334, 3.219, 16.084], [7.699, 10.32, 17.816], [0.992, 9.209, 15.026], [8.453, 1.107, 14.864], [2.97, 8.658, 20.468], [0.534, 8.72, 18.212], [0.756, 2.66, 15.859], [4.01, 5.495, 15.9], [0.416, 9.871, 19.222], [7.304, 9.544, 16.568], [7.615, 5.662, 16.8], [9.041, 0.558, 17.511], [3.996, 6.881, 16.496], [3.852, 6.775, 18.026]]}, "structure_after_r2SCAN": {"cell_angstrom": [10.5, 10.5, 30.0], "elements": "O Si Si O O Si Si O O Si O O O O O O Si Si O O O O O Si O O O O O Si O O Si Si Si O O O O O Si O Si O O Si O Si O O O O O O Si Si Si O Si O Si O O O O O Si Si Si O O O O O Hf O O O O O Hf O Hf O Hf O O O O Hf O O O O O Hf O Hf Hf O Hf O O Hf Hf O O O O Hf O O Hf O O Hf Hf O Hf Hf O Hf Hf O O O Hf O O O O Hf O Hf O O Hf Hf O O O O O O O O Nb P O O O O O O Nb O P O O P O O O P P O O O O O P O", "tags": "1000100101101101111100110000111110100111001011001001100111001011001001112222122121212212112222211222212112121122122112121111112121122112221111111111111111111111111111111111", "positions_angstrom": [[0.73, 4.111, 10.076], [0.858, 0.258, 6.396], [0.683, 7.931, 6.048], [0.767, 7.976, 7.678], [9.22, 9.235, 14.483], [5.648, 7.048, 6.303], [1.409, 3.101, 6.461], [4.257, 6.159, 12.191], [6.904, 7.275, 5.25], [2.953, 1.636, 11.85], [0.192, 9.448, 11.911], [8.52, 2.298, 7.924], [4.461, 2.186, 11.652], [5.704, 0.057, 11.756], [2.857, 6.079, 7.768], [2.65, 0.056, 12.111], [2.644, 6.393, 12.004], [5.969, 1.636, 11.588], [8.926, 7.573, 11.048], [1.945, 9.026, 10.009], [10.346, 3.455, 6.203], [1.143, 9.414, 5.514], [2.438, 2.564, 13.086], [9.436, 9.093, 10.947], [4.306, 6.373, 5.647], [8.108, 4.556, 6.702], [7.948, 8.412, 7.335], [8.141, 2.042, 5.45], [8.087, 9.899, 11.293], [7.732, 2.654, 9.316], [9.266, 5.144, 11.414], [2.289, 6.333, 10.414], [5.425, 6.614, 11.153], [8.178, 8.204, 5.714], [6.553, 9.472, 10.949], [1.36, 10.481, 7.919], [1.685, 6.778, 5.52], [2.18, 1.974, 10.462], [6.391, 9.432, 9.334], [3.547, 10.188, 15.915], [8.206, 0.493, 6.004], [6.148, 6.028, 7.451], [9.988, 3.779, 11.042], [6.993, 0.261, 7.099], [1.859, 5.207, 12.802], [1.789, 9.255, 11.63], [1.627, 2.932, 8.048], [8.802, 3.104, 6.527], [9.934, 9.404, 9.436], [5.395, 8.51, 7.032], [6.852, 3.969, 8.953], [8.94, 2.779, 10.375], [4.755, 6.464, 9.671], [9.749, 0.4, 6.518], [2.838, 5.842, 6.174], [2.005, 3.28, 9.54], [8.308, 6.16, 10.649], [6.816, 5.797, 11.196], [6.639, 9.308, 7.767], [1.596, 1.596, 5.828], [1.331, 3.728, 13.23], [2.412, 4.269, 5.888], [5.91, 8.107, 11.485], [6.648, 1.755, 10.106], [9.667, 7.594, 5.525], [8.064, 9.692, 5.009], [3.328, 5.79, 9.289], [0.899, 9.18, 8.769], [7.376, 5.182, 8.019], [8.343, 6.025, 9.019], [0.052, 3.183, 12.415], [3.352, 4.18, 9.529], [4.88, 6.85, 23.433], [4.549, 8.599, 25.244], [3.401, 10.35, 24.818], [7.358, 5.1, 25.198], [8.753, 8.565, 21.423], [9.802, 8.603, 25.241], [7.401, 10.353, 23.238], [0.779, 1.366, 15.625], [0.737, 1.6, 23.712], [3.617, 3.836, 19.734], [5.994, 5.099, 23.72], [0.96, 8.607, 21.704], [3.404, 3.349, 24.816], [2.106, 5.105, 25.194], [3.296, 1.349, 20.593], [7.407, 6.844, 23.236], [8.769, 5.164, 21.094], [5.023, 1.601, 19.612], [4.877, 3.35, 23.425], [4.875, 10.353, 23.434], [10.128, 6.853, 23.428], [2.105, 1.6, 25.184], [9.802, 5.105, 25.245], [1.918, 10.382, 21.126], [3.933, 6.489, 20.7], [8.657, 6.85, 24.821], [5.992, 1.602, 23.723], [9.8, 1.596, 25.24], [8.655, 3.351, 24.826], [6.189, 8.7, 21.509], [2.152, 3.354, 23.232], [2.08, 3.264, 20.954], [5.17, 5.123, 19.807], [7.407, 3.35, 23.24], [6.098, 3.272, 20.029], [10.128, 3.354, 23.436], [0.966, 1.603, 21.671], [5.385, 10.358, 16.828], [10.121, 10.35, 23.423], [7.36, 8.6, 25.19], [9.667, 2.652, 18.735], [2.152, 10.347, 23.231], [2.156, 6.85, 23.232], [7.697, 3.531, 21.168], [7.754, 6.892, 21.194], [4.546, 1.604, 25.244], [4.367, 3.614, 16.571], [3.404, 6.849, 24.819], [1.358, 5.148, 21.495], [4.951, 8.277, 19.94], [2.014, 7.025, 21.033], [0.79, 3.796, 14.756], [0.79, 3.177, 19.543], [5.302, 8.248, 16.449], [0.742, 5.104, 23.717], [6.451, 6.823, 19.64], [2.108, 8.602, 25.188], [10.186, 8.942, 17.439], [5.046, 10.001, 18.869], [8.655, 10.349, 24.82], [7.358, 1.604, 25.199], [7.852, 10.331, 21.213], [5.884, 4.476, 17.808], [4.548, 5.096, 25.239], [0.741, 8.604, 23.713], [5.99, 8.601, 23.72], [1.064, 7.614, 19.183], [6.209, 1.119, 21.354], [6.216, 5.145, 21.622], [8.722, 1.845, 20.525], [4.596, 1.828, 17.563], [2.905, 7.73, 16.067], [5.323, 3.23, 15.004], [7.997, 9.735, 19.277], [9.761, 10.266, 15.69], [2.41, 9.228, 16.16], [2.277, 7.919, 12.433], [6.858, 1.176, 18.223], [2.409, 3.14, 16.435], [8.21, 4.016, 18.629], [2.113, 9.382, 17.707], [6.878, 2.26, 12.794], [7.019, 2.195, 14.715], [10.454, 3.285, 16.99], [7.428, 4.527, 17.32], [6.049, 0.735, 15.163], [7.574, 3.361, 16.301], [7.961, 10.633, 18.06], [1.194, 9.377, 15.317], [8.66, 1.283, 15.025], [3.245, 8.892, 20.74], [0.764, 8.943, 18.495], [0.981, 2.83, 15.97], [4.322, 5.766, 16.126], [0.677, 10.108, 19.494], [7.649, 9.848, 16.784], [7.837, 5.854, 16.881], [9.309, 0.856, 17.8], [4.278, 7.147, 16.731], [4.134, 7.037, 18.258]]}, "notes_on_the_results": {"note": "This is one small cell. Its step scatters from cell to cell by 0.6 to 1.2 V, depending on the layer, so only the mean of many is a prediction. A state's shares are as the DFT code divides it among the atoms, and another division would give other shares. In 30 of the 114 cells in the mean, cutting 3 bonds or fewer would part the two films. The other 84 have a mean shift of −0.62 ± 0.10 V."}, "run_times": ["melt and quench of 2 cells with the learned potential PET-MAD, 64 runs (172 atoms): 2,128 to 6,033 s each on 4 vCPUs (AMD EPYC, Intel Xeon).", "r²SCAN relaxation, 127 runs (172 atoms): 105 to 955 s each on 16 vCPUs (AMD EPYC, Intel Xeon).", "HSE06 single point, 3 runs (172 atoms): 422 to 523 s each on 16 vCPUs (AMD EPYC, Intel Xeon)."]}